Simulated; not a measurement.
{"formula": "C9H6CrO3", "space_group": "P2_1/m", "property": "point defect", "of": {"defect": "C vacancy", "site": ["C", "4f", 0.1053, 0.1192, 0.7369]}, "method": {"name": "DD-RSH-CAM supercell at one k-point, with the atoms held where r²SCAN+rVV10 left them after a search in PBEsol, and corrected for its size", "program": "VASP 6.6.1, with our DFT code for the band gap and the permittivities, and pydefect 0.10.1 for the correction"}, "notes": ["Charges from +2 to −2 were calculated, in a supercell of 114 atoms whose images lie 9.4 Å apart. There, at one mean-value k-point, away from Γ, VASP relaxed ten defect structures with PBEsol, and then, with r²SCAN+rVV10, the best at each charge that the defect held. A relaxation stops, often at its first step in the second functional, once it is predicted to gain under 4 meV more in the first or 8 meV in the second, and that gain is counted. One that runs out of steps may have up to 50 meV left. The size correction (after Kumagai and Oba) uses a static permittivity of 3.6 to 3.9 by axis. Of three sites it is on the one that is lowest at a charge of 0, by 0.01 and 1.16 eV in PBEsol. Its other charges were started only there, and on another site its levels may differ. Of the five sites that C has, only three were calculated.", "VASP then ran DD-RSH-CAM on three of the defect's structures and on the perfect cell, with the atoms held. Those are the states that were stable in r²SCAN or might become so, and the hybrid hasn't tested any other charge. The valence-band top is the perfect cell's highest level, moved by r²SCAN's step from its k-point to the true top, and the gap of 5.9 eV is DD-RSH-CAM's by our DFT code. DD-RSH-CAM's share of exact exchange falls from 100% at short range to 34% at long range, which is the inverse of the crystal's electronic permittivity, and is half way between at 0.4 Å. Where a band edge is made of d levels whose shell isn't full, DD-RSH-CAM's gap can be far too wide: by 1 to 3 eV in the monoxides from MnO to NiO (Liu et al., 2020, J. Phys.: Condens. Matter 32, 015502). In our tests it is 0.7 eV too wide in TiO₂, whose shell is empty, and in LiCoO₂, whose cobalt has no moment, it is 6.5 eV where HSE06 gives 4.2.", "Only the nearest neighbours are listed, so longer bonds may be left out.", "The remaining notes are on the crystal's structure and ground state.", "In a crystal of molecules, the gap in r²SCAN+rVV10 was typically 35 to 45% narrower than by G₀W₀ in our tests."], "caution": "Some of these results are doubtful; see the notes after them.", "values": {"host_band_gap_eV": 5.91, "stable_charges": null, "transition_levels": [{"charges": "0/-2", "above_valence_band_eV": null, "below_conduction_band_eV": null}]}, "structure": {"cell": {"a": 5.878, "b": 10.782, "c": 6.422, "beta": 99.8}, "sites": [["Cr", "2e", 0.1669, 0.25, 0.4828], ["H", "4f", 0.1074, 0.0187, 0.7316], ["H", "4f", 0.2559, 0.6345, 0.3968], ["H", "4f", 0.4698, 0.1351, 0.8642], ["C", "2e", 0.944, 0.25, 0.2491], ["C", "4f", 0.099, 0.6843, 0.3358], ["C", "4f", 0.1053, 0.1192, 0.7369], ["C", "4f", 0.3115, 0.1851, 0.8108], ["C", "4f", 0.3252, 0.1347, 0.3592], ["O", "2e", 0.7957, 0.25, 0.1048], ["O", "4f", 0.4275, 0.0631, 0.2759]], "relaxed_in": "r²SCAN+rVV10", "starting_structure": "a measured one from the Crystallography Open Database"}, "ground_state": {"method": "r²SCAN+rVV10", "program": "our DFT code", "energy_above_hull_meV_per_atom": 354, "magnetic_order": "none"}, "notes_on_the_results": {"notes": ["The study in r²SCAN has these doubts. At a charge of −2, but for the move of the conduction-band bottom to HSE06's, electrons are bound hardly more deeply than in the perfect crystal, if at all, and may lie on the host. So that charge isn't counted. Whether a charge more negative than 0 is stable isn't known, since that turns on an energy that this method can't give. The hybrid ran only on its structures, so a level beside a charge of −2 isn't settled here either.", "As the Fermi level rises through the gap, the defect's charge seems to go from 0 to −2. (0/−2) isn't settled, and came out 4.48 eV above the valence-band top and 1.44 eV below the conduction-band bottom. It takes more than one electron at once (negative U), and there the charge −1 lies 0.18 eV higher. No positive state was found to be stable in the gap.", "Counting from the valence-band top, the study from r²SCAN+rVV10's energies, in HSE06's gap of 4.2 eV, has (0/−2) at 3.18 eV. That puts (0/−2) 1.00 eV below HSE06's conduction-band bottom. Not all of that study's levels are settled.", "At a charge of 0, one H atom nearby moves 1.7 Å, into the empty site, and then has 1 C at 1.09 Å, while one other H atom moves 1.6 Å, and 3 atoms have between them formed 1 C–H bond of 1.09 Å and 1 C–C bond of 1.48 Å. At a charge of −2, one H atom nearby moves 2.0 Å away from the site, and then has 1 C at 1.14 Å, while one other H atom moves 1.0 Å towards the site, and 4 atoms have between them formed 1 C–H bond of 1.14 Å and 1 C–C bond of 1.42 Å.", "At a charge of −2, DD-RSH-CAM leaves a force of 2.0 eV/Å, net of any in the perfect cell, on an atom, so that state might gain up to some tenths of an eV by relaxing."], "on_the_method": {"known_error": "This sort of defect wasn't checked systematically, but donors' levels deeper than 0.1 eV were 0.4 eV from measured ones on average, and anion vacancies' 0.2 eV."}}, "run_times": {"this_property": ["Our DFT code, r²SCAN DFPT permittivity and Born charges with their ground state (38 atoms, 36 k-points, further k-points of its own for the field's response): 25 s on 16 vCPUs (Intel Xeon).", "Our DFT code, RPA@r²SCAN dielectric matrix at one q-point with its ground state (38 atoms, 2 k-points, 1,673 empty bands, 150 eV screening cutoff): 77 s on 16 vCPUs (Intel Xeon).", "Our DFT code, DD-RSH-CAM single point (38 atoms, 20 k-points): 2.4 min on 16 vCPUs (Intel Xeon).", "Our DFT code, DD-RSH-CAM's screened stand-in single point with band energies (38 atoms, 20 k-points, bands at 2 k-points): 3.7 min on 16 vCPUs (Intel Xeon).", "Our DFT code, r²SCAN single point, 2 runs (38 atoms): 7 s (36 k-points) and 11 s (108 k-points) on 16 vCPUs (AMD EPYC).", "Our DFT code, r²SCAN single point with band energies, 3 runs (38 atoms): from 8 s (36 k-points, bands at 38 k-points) to 16 s (36 k-points, bands at 87 k-points) on 16 vCPUs, summing to 35 s.", "Our DFT code, HSE06 single point with band energies (38 atoms, 20 k-points, bands at 2 k-points): 2.6 min on 16 vCPUs (Intel Xeon).", "Our DFT code, r²SCAN DFPT Γ-point phonons, permittivity and Born charges with their ground state (38 atoms, 36 k-points, further k-points of its own for the field's response): 2.1 min on 16 vCPUs (Intel Xeon).", "pydefect, finite-size charge corrections, 12 runs: 2 to 3 s each on 4 vCPUs, summing to 29 s.", "Its runs, timed or not, include those on the perfect crystal, and the semilocal search for the defect's structures."]}}